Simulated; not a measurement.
{"formula": "ScPt", "space_group": "Pm-3m", "property": "relaxed structure and ground state", "method": {"name": "optB86b-vdW", "program": "VASP 6.6.1", "in_general": "The crystal is relaxed with density functional theory in VASP, a plane-wave PAW code, using optB86b-vdW, a nonlocal van der Waals functional, with spin. DFT starts from a learned potential's guess (PET-MAD or PET-OMat) where that lies near the starting structure, and from the starting structure too where the guess goes far. A few collinear magnetic orders are tried wherever a moment survives, and the relaxation keeps the starting symmetry unless such an order lowers it. All this is at 0 K, for perfectly ordered crystals, without zero-point energy, spin–orbit coupling or a Hubbard U. VASP gives the energies, forces and stresses, and our own optimiser moves the atoms and the cell, with the stress corrected for the finite cutoff."}, "values": {"volume_Å3_per_atom": 17.59, "density_g_per_cm3": 11.33, "formation_energy_eV_per_atom": -1.256, "band_gap_eV": 0.0, "magnetic_order": "none"}, "structure": {"cell": {"a": 3.277}, "sites": [["Sc", "1a", 0, 0, 0], ["Pt", "1b", 0.5, 0.5, 0.5]], "relaxed_in": "optB86b-vdW", "starting_structure": "a measured one from the Crystallography Open Database", "before_relaxation": {"space_group": "Pm-3m", "cell": {"a": 3.268}, "sites": [["Sc", "1a", 0, 0, 0], ["Pt", "1b", 0.5, 0.5, 0.5]]}}, "measured": ["Measured at an unlisted temperature: a = 3.268 Å (Physical Review, Section A 137, 119, 1965; COD 1523662). The relaxed volume is 0.8% larger."], "notes_on_the_results": {"notes": ["Relaxed ScPt: space group Pm-3m, 2 atoms in the primitive cell, 17.59 Å³ per atom, 11.33 g/cm³", "Neighbours: Sc has 8 Pt at 2.84 Å and 6 Sc at 3.28 Å. Pt has 8 Sc at 2.84 Å and 6 Pt at 3.28 Å.", "Formation energy: −1.256 eV per atom, from hcp Sc (space group P6_3/mmc) and fcc Pt (space group Fm-3m).", "Magnetism: no moments. No lower state came from starting with parallel spins.", "Band gap (optB86b-vdW): none, so it is a metal. The density of states at the Fermi level, averaged over about 0.1 eV, is 0.64 per eV per atom."]}, "run_times": {"this_calculation": ["VASP, optB86b-vdW single point, 3 runs (2 atoms, light settings): from 19 s (1,024 k-points) to 26 s (1,024 k-points, spin-polarised) on 16 vCPUs (AMD EPYC), summing to 66 s.", "The learned potential PET-OMat, finite-difference Hessian to precondition DFT's relaxation, 2 runs (2 atoms): 14 to 17 s each on 4 vCPUs (AMD EPYC).", "VASP, optB86b-vdW relaxation, 2 runs (2 atoms): 22 s (1,372 k-points, 2 steps) and 47 s (3,456 k-points, 3 steps) on 16 vCPUs (AMD EPYC).", "VASP, optB86b-vdW single point with band energies (2 atoms, 1,372 k-points, bands at 140 k-points): 29 s on 16 vCPUs (AMD EPYC).", "Together these used 46 vCPU-minutes."]}}